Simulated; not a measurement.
{"formula": "CaO", "space_group": "Fm-3m", "property": "point defect", "of": {"defect": "N on O's site"}, "method": {"name": "r²SCAN supercell at one k-point, searched from several starting structures in PBEsol, relaxed in VASP, given its energies by single points in our DFT code, corrected for its size, and set against HSE06's band edges", "program": "VASP 6.6.1 for the supercells' structures, with our DFT code for their energies, our DFT code for the band edges and the permittivity, and pydefect 0.10.1 for the correction", "known_error": "Twenty-four acceptors' levels were 0.26 eV from measured ones on average, and mostly too deep; formation energies were 0.5 eV off for Schottky and Frenkel pairs, nearly all in halides, and a like calculation of neutral oxygen vacancies was 0.8 eV off. All those tests but the oxygen vacancies' had VASP's energies for the supercells, and not our DFT code's. The cells weren't relaxed again in our DFT code, which would usually change the energies only slightly. A capture's relaxation and emission peak are more sensitive to that."}, "notes": ["Charges from +1 to −1 were calculated, in a supercell of 54 atoms whose images lie 10.2 Å apart. There, at one mean-value k-point, away from Γ, VASP relaxed seven defect structures with PBEsol, and then, with r²SCAN, the best at each charge that the defect held. A relaxation stops, often at its first step in the second functional, once it is predicted to gain under 4 meV more in the first or 8 meV in the second, and that gain is counted. One that runs out of steps may have up to 50 meV left. The size correction (after Kumagai and Oba) uses a static permittivity of 14.0.", "Each charge's spin was chosen in PBEsol, at a k-point that splits degenerate levels, so a higher one may be the true one. Only the nearest neighbours are listed, so longer bonds may be left out. HSE06 often makes so wide a gap too narrow, by a few tenths of an eV or, in the widest, by over 2 eV, so levels may lie further from one edge or both than is given, and one just inside the true gap may be missed. The edges' error also passes into the formation energies of charged states, and of those with a shallow or localised carrier.", "The remaining notes are on the crystal's structure and ground state.", "The gap in r²SCAN is typically 20 to 30% too narrow, by our tests."], "values": {"host_band_gap_eV": 5.31, "stable_charges": [1, 0, -1], "transition_levels": [{"charges": "+1/0", "above_valence_band_eV": 1.08, "below_conduction_band_eV": 4.23}, {"charges": "0/-1", "above_valence_band_eV": 2.44, "below_conduction_band_eV": 2.87}], "formation_energy_with_fermi_level_at_valence_band_top_eV": {"+1": 0.18, "0": 1.26, "-1": 3.7}, "formation_energy_with_fermi_level_in_mid_gap_eV": 1.04, "growth_for_these_energies": {"favours_the_defect": "most", "chemical_potentials_from_elements_at_0_K_eV": {"N": -1.03, "O": -5.54}, "in_equilibrium_with": ["N₂ gas at 1000 K and 1 bar", "solid Ca₃N₂ from the Materials Project"]}, "unpaired_electrons": {"+1": 2, "0": 1, "-1": 0}, "capture_of_a_carrier": {"charge_before": 0, "captures": "electron", "zero_phonon_line_eV": 2.87, "relaxation_energy_eV": null, "mean_phonon_energy_meV": null, "huang_rhys_factor": null, "classical_barrier_to_nonradiative_capture_eV": null, "emission_peak_if_radiative_eV": null, "emission_width_at_300_K_eV": null}}, "structure": {"cell": {"a": 4.795}, "sites": [["Ca", "4a", 0, 0, 0], ["O", "4b", 0.5, 0.5, 0.5]], "relaxed_in": "r²SCAN", "starting_structure": "a measured one from the Crystallography Open Database"}, "ground_state": {"method": "r²SCAN", "program": "our DFT code", "energy_above_hull_meV_per_atom": 0, "magnetic_order": "none"}, "notes_on_the_results": {"notes": ["Aligned by the mean electrostatic potential, HSE06's valence-band top lies 0.72 eV below r²SCAN's, and its conduction-band bottom 0.40 eV above r²SCAN's, whose gap is 4.19 eV with the supercell's settings. Unless it is said below, a deep level stays put while those edges move, so its depth changes by that edge's shift.", "The formation energies and levels are from single points in our DFT code with r²SCAN, at the same k-point, on the structures that VASP relaxed: the perfect cell's and the defect's at charges of +1, 0 and −1. The elements' energies are our DFT code's too, as the chemical potentials are. The structures, the spins, the orbitals that decide which states count and the relaxation that follows a capture are VASP's. So are r²SCAN's own gap and band edges above.", "At a charge of −1, it has 6 Ca at 2.36 Å, where O had 6 Ca at 2.40 Å. At a charge of 0, with one unpaired electron and 82% of the atoms' spin on one N, it has 6 Ca at 2.43 Å, where O had 6 Ca at 2.40 Å. At a charge of +1, with two unpaired electrons and 74% of the atoms' spin on one N, it has 6 Ca at 2.50 Å, where O had 6 Ca at 2.40 Å.", "At a charge of 0 the defect can capture an electron from the conduction-band bottom, which frees 2.87 eV. The energy that the atoms then give to phonons is too sensitive to the small forces that were left on the initial structure, so it isn't given, and nor is what follows from it. Any error in HSE06's gap passes into these energies.", "N₂ and O₂ are taken as no richer than at 1000 K and 1 bar, and all else is at 0 K. With the Fermi level less than 1.61 eV below the conduction-band bottom its energy is below zero, so it would form until it had pushed the Fermi level back."]}, "run_times": {"this_property": ["Our DFT code, r²SCAN single point, 5 runs: from 4 s (2 atoms, 7×7×7 k-mesh) to 2.0 min (54 atoms, 1 k-point, spin-polarised) on 4 vCPUs (Intel Xeon), summing to 4.4 min.", "Our DFT code, HSE06 single point (2 atoms, 6×6×6 k-mesh): 2 s on 16 vCPUs (Intel Xeon).", "Our DFT code, r²SCAN single point with band energies (2 atoms, 9×9×9 k-mesh, bands at 4 k-points): 4 s on 4 vCPUs (Intel Xeon).", "Our DFT code, r²SCAN DFPT Γ-point phonons, permittivity and Born charges with their ground state (2 atoms, 7×7×7 k-mesh, 7×7×7 k-mesh for the density and further k-points of its own for the field's response): 7 s on 4 vCPUs (Intel Xeon).", "pydefect, finite-size charge corrections, 9 runs: 2 to 3 s each on 4 vCPUs, summing to 22 s.", "Its runs, timed or not, include those on the perfect crystal, and any on an element, but not those behind its hull of competing phases."]}}